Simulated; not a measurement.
{"material": "amorphous SiO₂", "defect": "S in place of Si", "method": "These results are calculated by density functional theory, in the hybrid HSE06 unless a key names another functional. The film is modelled by 6 periodic cells, with no surface, which were chosen from 12 for a low energy, a wide gap and few dangling bonds. First the learned potential PET-MAD-S 1.6 quenched them from the melt at about 80 K/ps, with springs to keep hot anions from pairing. r²SCAN then aged each by keeping whichever of over 100 local disturbances lowered it, and r²SCAN+rVV10 relaxed it to zero stress. Plain r²SCAN then relaxed its atoms once more. Each site is a random Si atom of a cell. The film only relaxes about the defect, and isn't melted or annealed with it, so an impurity that was there during growth may be bonded otherwise. Our plane-wave PAW DFT code relaxed each charge at fixed volume and spin, first in r²SCAN (500 eV) from distorted starts and from the neighbouring charges' structures, and then in HSE06 (450 eV) from the best of those, at the k-point (¼, ¼, ¼), with Γ too for the band edges. Spin–orbit coupling and zero-point motion are left out. Charged cells have Kumagai and Oba's correction, and vertical levels that of Gake et al., both in our own code, with the film's dielectric constants from perturbation theory in r²SCAN, at Γ in one to three of its cells.", "known_error": "In our tests, mostly on vacancies, H and main-group guests in oxides and nitrides, a site's thermodynamic level in HSE06 moved by 0.05 eV in VASP at the same structures (root mean square), by 0.2 in a cell four times as large, and by 0.2 with 60% more starts, which moved a mean of six sites by 0.1. Most hardly moved, and a few by 1 eV or more. Those starts moved HSE06's vertical levels by 0.4 eV, and formation energies in both HSE06 and r²SCAN by 0.2, apart from two sites in Si₃N₄. Where we compared them, HSE06's gaps of such cells lay from about 1.5 eV under measured ones (SiO₂ and AlN) to about 1 over (Nb₂O₅), so whether a level near an edge is in a real film's gap isn't settled.", "check_against_measurements": "In HSE06, eleven vertical levels in amorphous oxides were 0.9 eV from measured absorption, photoemission and detrapping energies (root mean square), which misses our bar of 0.6, though an absorption also has the attraction that these leave out. The error in a change was 1.2 eV, against 2.1 for predicting none. HSE06's thermodynamic levels in two silicate glasses failed against redox potentials in melts: under 80% of pairs were in order, and changes were worse than predicting none. A melt compensates each charge and these cells don't, and the errors follow the defect's charge, by about 1 eV for each unit.", "warnings": ["Some of these results are doubtful; see the notes after them."], "definitions": "A level is the Fermi level at which two relaxed charges are equal in energy, whatever barrier lies between them. A vertical level keeps the atoms of its first charge, and has no attraction between electron and hole. Each method's edges are its own highest filled and lowest empty levels of the same cell with nothing added. They can be tail states, and they and the film's own traps can lie on the miscoordinated atoms that a fast quench leaves. U is the level at which a charge gains an electron less that at which it loses one. It is given only at sites where every carrier is on or beside the defect, and the spin on the S changes in both steps with no bond between anions made or broken, so its mean needn't be the difference of the mean levels. A carrier counts as spread if under about half of it lies in a sphere of 15 atoms' volume. So small a cell can't hold a shallow, hydrogen-like state. A state with no unpaired electron is spin-restricted. Each method has its own state of each charge, which is the lowest that it found, except that one with a spread carrier has to be 0.7 eV lower to count, and one with a carrier trapped elsewhere 0.5 eV. Charges that weren't tried can be lower, as the film itself can trap further carriers. A bond is any contact within 0.45 Å of the covalent radii's sum that no third atom bridges at over 80°. Formation energies have the Fermi level at the method's own valence edge, and exchange atoms with orthorhombic S₈ and Si. They leave out what the glass itself gained, where undoing the defect shows a gain. If the S held all the change, its formal valence would be the charge plus 4. An atom's spin or share is that in its Voronoi cell.", "charges_tried": ["+2", "+1", "0", "−1"], "site": "5 of 6", "place_angstrom": [4.7, 8.15, 3.91], "bonds_of_the_Si_that_was_there_in_r2scan": "O at 1.62, O at 1.62, O at 1.63, O at 1.64 Å", "the_host_cells_atoms_by_number_of_bonds_in_r2scan": {"O": {"2": 72}, "Si": {"4": 36}}, "structure_before_relaxing_made_from_the_r2scan_host": {"lattice_angstrom": [[11.877, -0.06, -0.297], [-0.068, 11.385, -0.465], [-0.317, -0.476, 11.243]], "positions_angstrom": {"O1": [5.76, 6.25, 10.24], "O2": [6.48, -0.36, 7.38], "O3": [9.84, 4.15, 0.96], "O4": [4.8, 6.81, 7.69], "O5": [5.25, 3.54, -0.12], "O6": [11.4, 9.49, 7.95], "O7": [1.22, 1.02, 10.57], "O8": [0.94, 4.47, 8.99], "O9": [3.06, 2.71, 9.34], "O10": [4.76, 6.53, 3.7], "O11": [6.75, 5.13, 1.15], "O12": [8.39, 1.08, 6.36], "O13": [3.46, 5.29, 9.33], "O14": [11.2, 0.19, 5.59], "O15": [4.84, 10.05, 8.8], "O16": [8.43, 9.53, -0.23], "O17": [0.31, 7.93, 6.27], "O18": [10.52, 5.15, 7.31], "O19": [1.69, 4.62, 3.09], "O20": [1.73, 10.85, 5.32], "O21": [11.64, 9.66, 3.37], "O22": [7.74, 4.56, 10.16], "O23": [7.79, 10.16, 4.8], "O24": [3.38, 1.71, 6.04], "O25": [1.14, 8.69, 1.66], "O26": [3.09, -0.08, 7.99], "O27": [7.16, 10.96, 9.42], "O28": [11.54, 10.78, 1.01], "O29": [11.13, 3.67, 3.34], "O30": [5.88, 9.14, 3.41], "O31": [1.48, 3.14, 5.09], "O32": [8.21, 7.13, 0.59], "O33": [2.55, 6.49, 1.58], "O34": [5.38, 1.32, 9.15], "O35": [4.0, 4.14, 4.92], "O36": [0.9, 0.68, 3.74], "O37": [10.39, 8.42, 1.27], "O38": [9.08, 2.22, 2.79], "O39": [0.43, 2.06, 1.6], "O40": [10.5, 5.2, 9.89], "O41": [5.85, 4.47, 8.34], "O42": [8.43, 3.48, 5.41], "O43": [0.14, 6.98, 8.76], "O44": [8.76, 6.06, 5.4], "O45": [2.18, 11.55, 1.0], "O46": [9.72, 10.61, 9.69], "O47": [0.37, 5.49, 5.24], "O48": [2.37, 10.06, 9.78], "O49": [11.27, 2.87, 10.47], "O50": [2.61, 6.65, 6.09], "O51": [4.87, 4.12, 2.52], "O52": [2.78, 4.05, 7.15], "O53": [8.74, 4.79, 3.16], "O54": [9.83, 7.63, 7.18], "O55": [2.08, 3.88, 0.6], "O56": [8.58, 0.67, 0.89], "O57": [3.46, 8.61, 2.96], "O58": [8.94, 10.24, 7.17], "O59": [8.21, 9.15, 2.38], "O60": [2.93, 8.65, 7.65], "O61": [7.23, 0.16, 3.11], "O62": [4.5, 8.36, 5.51], "O63": [6.49, 4.88, 4.53], "O64": [12.04, 5.45, 0.88], "O65": [10.86, 0.6, 8.24], "O66": [10.53, 2.55, 6.63], "O67": [8.22, 3.13, 7.99], "O68": [8.02, 5.79, 7.86], "O69": [1.38, 7.4, 3.87], "O70": [1.12, 1.52, 7.31], "O71": [4.06, 1.26, -0.15], "O72": [6.72, 2.42, 1.75], "Si73": [2.38, 0.64, 6.76], "Si74": [1.17, 6.89, 5.38], "Si75": [8.08, 4.83, 4.62], "Si76": [5.0, 4.93, 3.92], "Si77": [8.91, 2.57, 6.63], "Si78": [0.38, 11.02, 4.43], "Si79": [1.68, 5.13, 1.58], "Si80": [2.34, -0.01, 11.17], "Si81": [4.96, 5.73, 8.9], "Si82": [11.41, 1.22, 6.86], "Si83": [0.97, 2.71, 0.21], "Si84": [2.16, 7.78, 2.51], "Si85": [0.64, 4.23, 4.26], "Si86": [2.52, 4.12, 8.73], "Si87": [3.27, 9.99, 8.44], "Si88": [7.87, 1.35, 2.16], "Si89": [11.62, 9.34, 1.76], "Si90": [11.41, 7.98, 7.39], "Si91": [5.91, 3.77, 1.33], "Si92": [10.19, 10.55, 8.15], "Si93": [8.62, 11.03, -0.79], "Si94": [7.47, 4.44, 8.57], "Si95": [5.99, -0.18, 8.91], "Si96": [9.28, 6.15, 6.92], "Si97": [3.75, 7.59, 6.74], "Si98": [-0.37, 5.43, 8.9], "Si99": [9.73, 3.69, 2.53], "Si100": [0.83, 0.6, 2.14], "Si101": [4.27, 1.99, 10.14], "Si102": [7.25, 6.03, -0.09], "Si103": [7.87, 10.96, 6.2], "Si104": [8.8, 8.56, 1.0], "Si105": [10.65, 4.21, 11.17], "Si106": [7.23, 10.04, 3.3], "Si107": [2.95, 3.27, 5.77], "S108": [4.7, 8.15, 3.91]}}, "gap_in_hse06_ev": 7.45, "gap_in_r2scan_ev": 6.3, "levels": [{"charges": "+2/+1", "above_valence_edge_in_hse06_ev": 2.62, "below_conduction_edge_in_hse06_ev": 4.83, "above_valence_edge_in_r2scan_ev": 1.59}, {"charges": "+1/0", "above_valence_edge_in_hse06_ev": 1.8, "below_conduction_edge_in_hse06_ev": 5.65, "above_valence_edge_in_r2scan_ev": 0.94}, {"charges": "0/−1", "above_valence_edge_in_hse06_ev": 5.56, "below_conduction_edge_in_hse06_ev": 1.89, "above_valence_edge_in_r2scan_ev": 4.55}, {"charges": "+2/0", "above_valence_edge_in_hse06_ev": 2.21, "below_conduction_edge_in_hse06_ev": 5.24, "above_valence_edge_in_r2scan_ev": 1.27}], "vertical_levels": [{"from_charge": "+1", "to_charge": "+2", "above_valence_edge_in_hse06_ev": -1.23, "below_conduction_edge_in_hse06_ev": 8.68, "notes_on_hse06": ["Here it lies within the valence band."]}, {"from_charge": "+1", "to_charge": "0", "above_valence_edge_in_hse06_ev": 3.87, "below_conduction_edge_in_hse06_ev": 3.58}, {"from_charge": "0", "to_charge": "+1", "above_valence_edge_in_hse06_ev": 0.31, "below_conduction_edge_in_hse06_ev": 7.14}, {"from_charge": "−1", "to_charge": "0", "above_valence_edge_in_hse06_ev": 2.55, "below_conduction_edge_in_hse06_ev": 4.9}], "u_by_charge_in_hse06_ev": {"+1": -0.82, "0": 3.76}, "states_in_hse06": [{"charge": "+2", "unpaired_electrons": 0, "lowest_of_the_charges_tried_at_fermi_levels": "below 2.21 eV", "formation_energy_in_r2scan_ev": 5.02, "correction_included_in_hse06_ev": 1.55, "bonds_of_the_added_S": "O at 1.40, O at 1.50, O at 1.50, O at 1.51 Å", "unpaired_electrons_tried_in_either_method": [0], "starts": {"HSE06": 1, "r²SCAN": 12}, "largest_force_ev_per_angstrom": 0.019, "relaxed_positions_of_atoms_that_moved_over_0.15_angstrom": {"O3": [9.88, 4.39, 0.95], "O10": [4.28, 6.26, 3.95], "O20": [1.61, 10.72, 5.42], "O23": [7.64, 10.19, 4.78], "O24": [3.3, 1.53, 6.07], "O25": [1.25, 8.72, 1.78], "O26": [2.95, -0.11, 8.1], "O29": [11.2, 3.79, 3.27], "O30": [5.97, 8.02, 3.61], "O35": [4.13, 3.8, 4.96], "O38": [9.22, 2.39, 2.66], "O42": [8.26, 3.51, 5.37], "O50": [2.53, 6.56, 6.22], "O56": [8.67, 0.83, 0.74], "O57": [3.66, 8.39, 3.11], "O61": [7.57, 0.37, 3.06], "O62": [4.4, 8.16, 5.42], "O63": [6.45, 5.06, 4.44], "O65": [10.73, 0.66, 8.16], "O66": [10.43, 2.56, 6.49], "Si73": [2.25, 0.54, 6.82], "Si76": [4.98, 4.68, 3.97], "Si88": [8.04, 1.56, 1.99], "Si97": [3.66, 7.49, 6.85], "Si99": [9.81, 3.89, 2.49], "Si106": [7.78, 10.37, 3.25], "Si107": [2.93, 3.09, 5.8], "S108": [4.67, 7.7, 4.01]}}, {"charge": "+1", "unpaired_electrons": 1, "carriers": "on or beside the defect", "formation_energy_in_r2scan_ev": 6.6, "correction_included_in_hse06_ev": 0.43, "bonds_of_the_added_S": "O at 1.54, O at 1.54, O at 1.64, O at 1.70 Å", "atoms_with_most_spin": [{"atom": "S108", "spin": 0.38}, {"atom": "O10", "spin": 0.28, "from_the_added_atom_angstrom": 1.7, "bonds": "Si at 1.68, S at 1.70 Å"}, {"atom": "O30", "spin": 0.25, "from_the_added_atom_angstrom": 1.6, "bonds": "S at 1.64, Si at 1.70 Å"}], "unpaired_electrons_tried_in_either_method": [1], "starts": {"HSE06": 1, "r²SCAN": 16}, "largest_force_ev_per_angstrom": 0.035, "relaxed_positions_of_atoms_that_moved_over_0.15_angstrom": {"O10": [4.32, 6.44, 3.82], "O30": [5.58, 9.47, 3.47], "O35": [4.07, 4.02, 4.96], "O37": [10.31, 8.45, 1.43], "O42": [8.19, 3.49, 5.4], "O57": [3.59, 8.51, 2.96], "O59": [7.92, 9.03, 2.37], "O60": [3.04, 8.74, 7.49], "O62": [4.53, 8.35, 5.31], "O63": [6.45, 5.17, 4.48], "O66": [10.42, 2.56, 6.51], "S108": [4.79, 8.08, 3.81]}}, {"charge": "0", "unpaired_electrons": 0, "carriers": "on or beside the defect", "lowest_of_the_charges_tried_at_fermi_levels": "above 2.21 eV and below 5.56 eV", "formation_energy_in_r2scan_ev": 7.55, "bonds_of_the_added_S": "O at 1.58, O at 1.59, O at 1.67, O at 2.02 Å", "other_minima": [{"uncorrected_energy_over_this_in_hse06_ev": 0.06, "unpaired_electrons": 0}], "unpaired_electrons_tried_in_either_method": [0, 2], "starts": {"HSE06": 2, "r²SCAN": 21}, "largest_force_ev_per_angstrom": 0.017, "relaxed_positions_of_atoms_that_moved_over_0.15_angstrom": {"O4": [4.94, 6.84, 7.56], "O10": [4.12, 6.29, 3.89], "O13": [3.49, 5.34, 9.17], "O20": [1.63, 10.73, 5.47], "O24": [3.3, 1.56, 6.06], "O25": [1.18, 8.57, 1.82], "O28": [11.62, 10.64, 1.06], "O30": [5.54, 9.68, 3.53], "O35": [4.09, 3.81, 4.92], "O36": [1.04, 0.5, 3.77], "O37": [10.29, 8.43, 1.46], "O39": [0.48, 1.92, 1.67], "O42": [8.19, 3.49, 5.41], "O57": [3.66, 8.51, 2.93], "O59": [7.88, 9.09, 2.38], "O60": [3.11, 8.72, 7.49], "O62": [4.54, 8.37, 5.29], "O63": [6.37, 5.09, 4.44], "O66": [10.43, 2.56, 6.51], "O69": [1.52, 7.4, 3.99], "Si76": [4.83, 4.87, 3.93], "Si84": [2.27, 7.64, 2.6], "Si89": [11.63, 9.22, 1.87], "Si100": [0.91, 0.46, 2.17], "Si106": [7.1, 10.17, 3.3], "Si107": [2.92, 3.11, 5.75], "S108": [4.94, 8.13, 3.77]}}, {"charge": "−1", "unpaired_electrons": 1, "carriers": "on or beside the defect", "lowest_of_the_charges_tried_at_fermi_levels": "above 5.56 eV", "formation_energy_in_r2scan_ev": 12.09, "correction_included_in_hse06_ev": 0.39, "bonds_of_the_added_S": "O at 1.57, O at 1.60 Å", "atoms_with_most_spin": [{"atom": "S108", "spin": 0.57}, {"atom": "O62", "spin": 0.17, "from_the_added_atom_angstrom": 2.4, "bonds": "Si at 1.56 Å"}, {"atom": "O57", "spin": 0.12, "from_the_added_atom_angstrom": 1.6, "bonds": "S at 1.57, Si at 1.70 Å"}], "other_minima": [{"uncorrected_energy_over_this_in_hse06_ev": 0.1, "unpaired_electrons": 1}], "unpaired_electrons_tried_in_either_method": [1], "starts": {"HSE06": 2, "r²SCAN": 14}, "largest_force_ev_per_angstrom": 0.024, "relaxed_positions_of_atoms_that_moved_over_0.15_angstrom": {"O3": [9.82, 4.38, 1.0], "O4": [4.96, 6.96, 7.83], "O7": [1.13, 0.9, 10.59], "O10": [3.97, 6.29, 3.49], "O12": [8.2, 1.09, 6.38], "O14": [11.11, 0.11, 5.48], "O16": [8.65, 9.59, -0.11], "O17": [0.52, 7.92, 6.3], "O20": [1.64, 10.73, 5.43], "O21": [11.73, 9.46, 3.42], "O24": [3.25, 1.59, 6.05], "O25": [1.37, 8.28, 1.86], "O26": [2.93, -0.08, 8.11], "O28": [11.82, 10.42, 1.01], "O29": [11.06, 3.98, 3.4], "O30": [5.74, 9.82, 3.04], "O33": [2.69, 6.25, 1.39], "O35": [3.95, 3.9, 4.84], "O36": [0.92, 0.51, 3.76], "O37": [10.49, 8.26, 1.4], "O38": [9.22, 2.36, 2.71], "O39": [0.28, 1.79, 1.61], "O42": [8.02, 3.46, 5.36], "O44": [8.59, 5.98, 5.45], "O47": [0.6, 5.53, 5.32], "O49": [11.14, 2.77, 10.56], "O50": [2.84, 6.61, 6.29], "O51": [4.85, 3.96, 2.46], "O53": [8.56, 4.83, 3.18], "O54": [9.92, 7.62, 6.94], "O55": [1.98, 3.64, 0.65], "O56": [8.75, 0.8, 0.77], "O57": [3.81, 8.57, 2.54], "O61": [7.52, 0.34, 3.03], "O62": [4.68, 8.57, 5.69], "O63": [6.22, 5.17, 4.39], "O64": [12.11, 5.43, 0.74], "O65": [10.7, 0.63, 8.08], "O66": [10.34, 2.51, 6.36], "O68": [8.15, 5.89, 7.98], "O69": [1.79, 7.43, 4.04], "O70": [0.96, 1.5, 7.22], "O72": [6.85, 2.49, 1.61], "Si73": [2.25, 0.57, 6.81], "Si74": [1.48, 6.89, 5.5], "Si75": [7.78, 4.87, 4.6], "Si76": [4.7, 4.9, 3.8], "Si77": [8.72, 2.59, 6.52], "Si78": [0.36, 10.86, 4.44], "Si79": [1.7, 5.0, 1.48], "Si82": [11.26, 1.21, 6.68], "Si83": [0.82, 2.53, 0.27], "Si84": [2.63, 7.34, 2.65], "Si88": [8.05, 1.5, 2.03], "Si89": [11.88, 9.0, 1.84], "Si97": [3.95, 7.73, 6.78], "Si99": [9.7, 3.9, 2.55], "Si100": [0.88, 0.4, 2.17], "Si104": [8.92, 8.54, 1.09], "Si106": [7.33, 10.25, 3.2], "Si107": [2.86, 3.14, 5.73], "S108": [5.16, 8.35, 3.31]}}], "notes_on_the_results": {"warnings": ["HSE06 often shares a hole between two O in silica, as at five of our six sites of Al there, where spin resonance finds it on one."]}}